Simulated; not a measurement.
{"material": "amorphous SiO₂/largely crystalline HfO₂ with an oxide layer of 50% Nb and 50% Sc", "family": "dipole layers between amorphous silica and largely crystalline hafnia", "design": {"dopant": "Sc", "codopant": "Nb", "share": 50}, "added_cations_1e14_per_cm2": {"Nb": 3.63, "Sc": 3.63}, "method": "Learned potentials made this structure. NEP89 quenched the two films, and PET-MAD relaxed them, and then, with every mass set to 25 u, melted the middle of the stack at 5000 K, held it at 3200 K for 4.5 ps, cooled it to 1400 K in 9 ps and then to 100 K, and relaxed it. r²SCAN at 500 eV (PAW, Γ point, dipole correction) then relaxed it for up to 12 steps, towards 0.12 eV/Å. Atoms tagged 0 stayed where the potentials put them, and those tagged 2 moved as one body. The undoped stacks' and crystalline oxides' values were calculated beforehand in the DFT code, with the same PAW files. A threshold shift is the vacuum step of a blank, which is the same stack with a layer of HfO₂, less this stack's.", "check_against_measurements": "This method missed its check: for six elements, differences between mean shifts were 0.32 V off, where 0.25 was allowed and predicting no change gives 0.44. That supports a large change's direction, and not its size. The other quantities are unchecked. No measured shift was compared for Nb. Measured with Sc alone, in other stacks: −0.05 V for a whole film of its oxide, with fixed charge taken out (Adachi et al., ECS Transactions 11(4), 157, 2007).", "limits": "There is no silicon channel, gate metal or fixed charge, and the layer was put at the interface by hand. The potentials have no explicit long-range electrostatics. PET-MAD's energies favour large dipoles more than r²SCAN's do, so it probably exaggerates differences between layers. The slab's free faces can set its gap. The melt's height is fixed by an assumed volume for each oxide, which the added thickness mostly repeats.", "note": "This is one small glass. Its step scatters from glass to glass by 0.6 to 1.2 V, depending on the layer, so only the mean of many is a prediction. A state's shares are as the DFT code divides it among the atoms, and another division would give other shares.", "zero_of_the_shifts": "The blank only adds HfO₂ to HfO₂, which should shift nothing, yet its vacuum step lies 0.26 ± 0.05 V from that of the stack with no layer, for an unknown cause. So the zero of these shifts is unsure by about that much, and those from the blank were mostly more negative than the measured ones. This layer's mean shift is negative from the blank and positive from the stack with no layer, so the calculation doesn't show which way it moves a threshold.", "threshold_shift_of_all_cells_V": {"mean": -0.1, "standard_error": 0.065, "cells": 128, "mean_from_the_stack_with_no_layer": 0.164}, "r2SCAN": {"vacuum_step_hafnia_less_silica_eV": -2.433, "slab_gap_eV": 3.731, "highest_filled_state_shares": {"O": 0.96, "Si": 0.02, "Hf": 0.0, "Nb": 0.0, "Sc": 0.01}, "lowest_empty_state_shares": {"O": 0.32, "Si": 0.02, "Hf": 0.02, "Nb": 0.58, "Sc": 0.05}, "threshold_shift_V": 0.73, "largest_force_left_eV_per_angstrom": 0.1, "dopants": {"Nb": {"effective_coordination_number": 4.23, "oxygen_bond_angstrom": 1.888, "share_of_its_oxygens_on_Si": 0.5, "share_of_its_oxygens_on_Hf": 0.3}, "Sc": {"effective_coordination_number": 4.75, "oxygen_bond_angstrom": 2.067, "share_of_its_oxygens_on_Si": 0.39, "share_of_its_oxygens_on_Hf": 0.33}}, "Si_O_Si_bridges": 40, "oxygens_on_one_Si": 16, "O_O_bonds": 0}, "structure_from_the_learned_potentials": {"cell_angstrom": [10.5, 10.5, 29.0], "elements": "O O O O O Si Si Si Si O Si Si O O O O O O O O Si Si O O Si Si O O O O Si O O Si Si O O Si O O Si Si Si Si O Si O O O O O O Si Si O O O Si O O O O O Si O O O O O Si O O Hf O Hf Hf Hf Hf O O O O O O O O O O O Hf O O O O O O O O O O O O O O Hf Hf Hf O O O O O Hf Hf Hf O O O O O Hf Hf Hf Hf Hf Hf O Hf O Hf Hf O O O O O Hf Hf O O Hf O O O Nb Nb O O O Sc Sc Nb Nb O O O O O O O O O O Sc O Sc O O", "tags": "011010011110010011100101011000111100001111111011100001110000000000111001221111211121211221222121121212211212212121211212122122221122111121222112111111111111111111111111", "positions_angstrom": [[1.5, 6.109, 8.539], [0.798, 2.259, 12.271], [3.327, 1.98, 12.206], [9.453, 1.032, 5.212], [9.182, 6.926, 14.762], [4.208, 8.184, 6.217], [9.647, 2.476, 6.007], [9.346, 5.563, 13.877], [2.054, 0.683, 16.202], [3.796, 9.542, 10.512], [7.124, 4.257, 9.499], [3.072, 6.487, 8.405], [7.533, 4.379, 7.908], [5.618, 4.731, 9.889], [8.498, 3.562, 5.593], [2.8, 2.696, 7.531], [2.184, 1.62, 9.818], [9.695, 5.814, 12.331], [2.482, 7.955, 12.118], [9.347, 2.106, 7.57], [7.524, 4.675, 6.322], [8.816, 6.428, 11.097], [7.769, 8.031, 7.65], [3.502, 4.503, 11.516], [6.704, 9.218, 7.68], [0.424, 7.29, 8.877], [7.838, 7.476, 11.799], [3.265, 4.152, 5.447], [8.193, 6.123, 5.937], [9.105, 8.671, 5.41], [3.539, 3.51, 12.799], [6.122, 1.388, 14.493], [8.869, 0.613, 9.733], [7.62, 1.271, 10.615], [9.963, 10.041, 5.723], [0.976, 9.902, 5.204], [5.645, 8.907, 6.495], [2.952, 1.328, 8.395], [6.174, 0.488, 10.631], [9.666, 4.993, 18.057], [2.496, 7.944, 13.732], [2.295, 9.026, 10.895], [1.967, 1.439, 11.44], [4.559, 5.56, 10.833], [9.827, 7.063, 10.014], [2.338, 2.895, 5.974], [8.127, 1.241, 12.115], [3.7, 6.562, 9.885], [5.965, 6.246, 14.763], [3.351, 7.867, 7.57], [0.69, 3.065, 5.842], [9.98, 10.101, 7.345], [4.397, 5.188, 6.085], [5.054, 10.223, 9.762], [5.852, 9.033, 9.034], [2.726, 6.558, 14.538], [5.934, 4.643, 5.882], [2.359, 10.478, 5.819], [3.961, 5.355, 7.653], [3.424, 9.337, 5.397], [2.252, 0.192, 7.451], [2.692, 1.472, 5.224], [4.458, 0.77, 8.659], [8.807, 7.499, 6.544], [10.143, 7.243, 7.407], [4.354, 6.725, 5.47], [1.399, 8.461, 9.628], [8.118, 5.187, 10.348], [7.336, 2.724, 9.954], [9.003, 0.622, 8.127], [7.481, 0.161, 7.697], [1.632, 10.352, 11.594], [3.993, 4.972, 23.368], [5.143, 3.221, 23.792], [8.207, 8.42, 19.695], [5.858, 3.069, 18.261], [0.403, 6.676, 18.375], [0.412, 10.132, 18.418], [10.393, 3.231, 23.796], [4.185, 10.243, 19.935], [4.167, 6.671, 19.83], [1.656, 3.131, 19.966], [2.701, 3.229, 23.743], [9.383, 3.262, 19.813], [5.464, 4.972, 21.978], [6.891, 3.195, 20.087], [9.775, 8.437, 17.664], [5.463, 8.474, 21.976], [10.39, 10.23, 23.791], [5.713, 10.224, 18.418], [7.948, 10.228, 23.742], [7.99, 8.478, 21.784], [5.464, 1.475, 21.973], [4.189, 3.485, 19.441], [2.699, 10.226, 23.739], [1.651, 10.31, 20.059], [1.574, 6.659, 20.144], [2.743, 1.481, 21.784], [1.947, 1.233, 17.805], [2.741, 8.479, 21.779], [9.93, 1.421, 18.191], [5.14, 10.224, 23.789], [5.138, 6.722, 23.791], [2.491, 3.769, 14.015], [5.59, 6.791, 18.375], [1.329, 10.23, 22.266], [3.103, 1.495, 19.583], [7.992, 4.976, 21.787], [10.389, 6.727, 23.792], [4.085, 6.179, 17.122], [7.947, 6.731, 23.742], [4.365, 8.594, 18.022], [6.582, 3.225, 22.266], [8.406, 1.461, 19.678], [1.332, 3.231, 22.268], [6.89, 10.207, 20.117], [6.848, 6.734, 20.179], [7.993, 1.48, 21.785], [9.408, 10.071, 19.809], [7.95, 3.228, 23.743], [2.925, 5.013, 19.705], [3.991, 8.474, 23.365], [9.242, 8.477, 23.37], [8.228, 4.991, 19.648], [6.578, 6.724, 22.267], [9.245, 4.977, 23.371], [2.697, 6.729, 23.735], [3.996, 1.474, 23.367], [1.807, 8.357, 18.286], [0.341, 3.303, 18.224], [6.58, 10.226, 22.266], [0.213, 8.479, 21.98], [1.073, 9.878, 16.412], [9.319, 2.059, 14.445], [5.051, 3.723, 13.413], [6.71, 5.058, 18.263], [9.245, 1.48, 23.371], [3.119, 8.511, 19.745], [0.215, 1.483, 21.98], [2.742, 4.974, 21.782], [1.327, 6.728, 22.263], [6.893, 8.364, 18.208], [7.106, 1.437, 18.152], [0.213, 4.978, 21.978], [6.21, 4.464, 14.677], [10.174, 8.432, 15.508], [5.844, 3.645, 16.292], [6.027, 9.929, 16.388], [8.01, 4.627, 14.054], [3.074, 7.709, 16.482], [6.375, 7.504, 13.07], [0.466, 2.689, 14.158], [5.155, 10.374, 14.892], [9.376, 6.781, 19.787], [3.604, 0.518, 15.912], [1.745, 4.99, 18.092], [0.993, 8.495, 14.165], [1.02, 6.848, 16.389], [0.86, 3.294, 16.258], [1.474, 1.263, 14.821], [6.307, 9.433, 13.654], [3.643, 8.829, 14.531], [9.039, 9.704, 14.973], [7.903, 0.618, 13.884], [4.598, 1.441, 18.189], [1.792, 5.042, 15.593], [5.225, 6.448, 11.976], [0.113, 4.704, 14.39]]}, "structure_after_r2SCAN": {"cell_angstrom": [10.5, 10.5, 29.0], "elements": "O O O O O Si Si Si Si O Si Si O O O O O O O O Si Si O O Si Si O O O O Si O O Si Si O O Si O O Si Si Si Si O Si O O O O O O Si Si O O O Si O O O O O Si O O O O O Si O O Hf O Hf Hf Hf Hf O O O O O O O O O O O Hf O O O O O O O O O O O O O O Hf Hf Hf O O O O O Hf Hf Hf O O O O O Hf Hf Hf Hf Hf Hf O Hf O Hf Hf O O O O O Hf Hf O O Hf O O O Nb Nb O O O Sc Sc Nb Nb O O O O O O O O O O Sc O Sc O O", "tags": "011010011110010011100101011000111100001111111011100001110000000000111001221111211121211221222121121212211212212121211212122122221122111121222112111111111111111111111111", "positions_angstrom": [[1.5, 6.109, 8.539], [0.839, 2.143, 12.191], [3.406, 1.807, 12.047], [9.453, 1.032, 5.212], [9.341, 6.626, 14.682], [4.208, 8.184, 6.217], [9.647, 2.476, 6.007], [9.537, 5.308, 13.738], [2.23, 0.39, 15.919], [3.818, 9.542, 10.496], [7.149, 4.219, 9.48], [3.072, 6.487, 8.405], [7.533, 4.379, 7.908], [5.646, 4.687, 9.856], [8.498, 3.562, 5.593], [2.8, 2.696, 7.531], [2.122, 1.552, 9.773], [9.911, 5.633, 12.213], [2.564, 7.786, 11.919], [9.347, 2.106, 7.57], [7.524, 4.675, 6.322], [8.933, 6.299, 11.083], [7.769, 8.031, 7.65], [3.514, 4.392, 11.426], [6.704, 9.218, 7.68], [0.429, 7.286, 8.852], [7.975, 7.272, 11.908], [3.265, 4.152, 5.447], [8.193, 6.123, 5.937], [9.105, 8.671, 5.41], [3.663, 3.321, 12.633], [6.325, 1.223, 14.319], [8.886, 0.576, 9.729], [7.644, 1.253, 10.595], [9.963, 10.041, 5.723], [0.976, 9.902, 5.204], [5.645, 8.907, 6.495], [2.952, 1.328, 8.395], [6.194, 0.479, 10.646], [9.952, 4.64, 17.78], [2.694, 7.662, 13.511], [2.329, 8.959, 10.811], [1.986, 1.31, 11.373], [4.562, 5.482, 10.778], [9.849, 7.052, 10.002], [2.338, 2.895, 5.974], [8.207, 1.247, 12.078], [3.724, 6.528, 9.87], [6.158, 5.911, 14.644], [3.351, 7.867, 7.57], [0.69, 3.065, 5.842], [9.98, 10.101, 7.345], [4.397, 5.188, 6.085], [5.074, 10.233, 9.756], [5.868, 9.034, 9.041], [2.946, 6.268, 14.3], [5.934, 4.643, 5.882], [2.359, 10.478, 5.819], [3.961, 5.355, 7.653], [3.424, 9.337, 5.397], [2.252, 0.192, 7.451], [2.692, 1.472, 5.224], [4.458, 0.77, 8.659], [8.807, 7.499, 6.544], [10.143, 7.243, 7.407], [4.354, 6.725, 5.47], [1.411, 8.466, 9.545], [8.172, 5.103, 10.342], [7.341, 2.682, 9.914], [9.003, 0.622, 8.127], [7.481, 0.161, 7.697], [1.64, 10.233, 11.568], [4.35, 4.597, 23.039], [5.5, 2.846, 23.463], [8.536, 8.063, 19.335], [6.151, 2.698, 17.941], [0.695, 6.312, 18.123], [0.719, 9.79, 18.189], [10.75, 2.856, 23.467], [4.521, 9.888, 19.609], [4.52, 6.322, 19.532], [1.988, 2.782, 19.686], [3.058, 2.854, 23.414], [9.686, 2.901, 19.537], [5.821, 4.598, 21.65], [7.204, 2.822, 19.762], [10.031, 8.1, 17.488], [5.82, 8.099, 21.647], [10.747, 9.855, 23.462], [6.021, 9.866, 18.08], [8.305, 9.854, 23.413], [8.347, 8.103, 21.456], [5.821, 1.101, 21.644], [4.5, 3.125, 19.121], [3.055, 9.851, 23.41], [2.001, 9.954, 19.769], [1.92, 6.289, 19.833], [3.099, 1.106, 21.455], [2.209, 0.919, 17.539], [3.098, 8.105, 21.45], [10.217, 1.059, 17.917], [5.497, 9.85, 23.46], [5.495, 6.348, 23.462], [2.704, 3.495, 13.924], [5.895, 6.427, 18.026], [1.686, 9.856, 21.937], [3.431, 1.149, 19.264], [8.348, 4.602, 21.458], [10.746, 6.352, 23.463], [4.249, 5.807, 16.909], [8.303, 6.356, 23.413], [4.67, 8.235, 17.69], [6.939, 2.85, 21.938], [8.7, 1.093, 19.353], [1.689, 2.856, 21.939], [7.225, 9.839, 19.776], [7.174, 6.383, 19.829], [8.35, 1.105, 21.456], [9.733, 9.724, 19.57], [8.307, 2.853, 23.414], [3.273, 4.681, 19.363], [4.348, 8.099, 23.036], [9.598, 8.103, 23.041], [8.525, 4.635, 19.324], [6.935, 6.35, 21.938], [9.601, 4.602, 23.042], [3.054, 6.355, 23.406], [4.353, 1.1, 23.038], [2.103, 8.015, 18.02], [0.635, 2.941, 18.004], [6.936, 9.851, 21.937], [0.57, 8.105, 21.651], [1.321, 9.546, 16.183], [9.427, 1.816, 14.457], [5.222, 3.501, 13.132], [6.999, 4.691, 17.941], [9.602, 1.105, 23.042], [3.464, 8.16, 19.428], [0.571, 1.108, 21.651], [3.099, 4.6, 21.453], [1.684, 6.354, 21.934], [7.193, 8.002, 17.855], [7.408, 1.08, 17.812], [0.569, 4.604, 21.649], [6.417, 4.139, 14.419], [10.377, 8.128, 15.317], [6.01, 3.323, 16.016], [6.24, 9.636, 16.059], [8.225, 4.333, 13.845], [3.316, 7.402, 16.216], [6.436, 7.308, 13.041], [0.553, 2.451, 14.08], [5.341, 10.204, 14.606], [9.692, 6.412, 19.533], [3.774, 0.274, 15.592], [2.009, 4.624, 17.811], [1.186, 8.165, 13.987], [1.265, 6.544, 16.16], [1.116, 2.957, 16.045], [1.575, 0.943, 14.57], [6.493, 9.295, 13.379], [3.88, 8.528, 14.275], [9.257, 9.414, 14.786], [8.103, 0.39, 13.749], [4.891, 1.079, 17.859], [2.074, 4.744, 15.42], [5.232, 6.335, 11.949], [0.3, 4.457, 14.28]]}, "run_times": ["melt and quench of 2 cells with the learned potential PET-MAD, 64 runs (168 atoms): 2,104 to 5,550 s each on 4 vCPUs (AMD EPYC, Intel Xeon).", "r²SCAN relaxation, 128 runs (168 atoms): 101 to 1,248 s each on 16 vCPUs (AMD EPYC, Intel Xeon).", "HSE06 single point, 4 runs (168 atoms): 422 to 907 s each on 16 vCPUs (AMD EPYC, Intel Xeon)."]}